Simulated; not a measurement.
{"formula": "Tl4HgI6", "space_group": "P4/mnc", "property": "refractive index and optical absorption", "method": {"name": "r²SCAN+rVV10 by independent particles, moved to HSE06's gap, without excitons, local fields, phonons or spin–orbit coupling", "program": "dft", "known_error": "In our tests on 54 crystals with direct gaps over 1.2 eV, it missed the refractive index measured below the gap by 3% on average, while Abbe numbers were about a quarter too high, and absorption near the edge was often only half the measured."}, "notes": ["If p, d or f levels of Tl, Hg and I form a band edge, spin–orbit coupling mixes them, which can brighten a weak or forbidden transition, though not one that parity forbids, and can shrink the spread between polarisations.", "The onsets share the error of HSE06's gap. In our tests on 150 semiconductors to which it gave 1 to 4 eV, HSE06 missed the measured gap by 0.3 eV on average, and was up to about 1 eV too narrow in ionic ones.", "In our tests on five halides of Tl or Pb, HSE06's gap with the coupling was 0.4 to 1.0 eV narrower than the measured one.", "The remaining notes are on the crystal's structure and ground state.", "Without spin–orbit coupling, the gap in r²SCAN+rVV10 of a halide of Tl or Pb is typically about 10% too narrow."], "caution": "Some of these results are doubtful; see the notes after them.", "structure": {"cell": {"a": 9.321, "c": 9.296}, "sites": [["Tl", "8g", 0.1458, 0.6458, 0.25], ["Hg", "2a", 0, 0, 0], ["I", "4e", 0, 0, 0.2917], ["I", "8h", 0.1444, 0.327, 0]], "relaxed_in": "r²SCAN+rVV10", "starting_structure": "a measured one from the Crystallography Open Database"}, "values": {"refractive_index_at_long_wavelengths": 2.54, "electronic_permittivity": 6.44, "refractive_index_at_589_nm": 2.81, "refractive_index_at_589_nm_by_polarisation": {"across c": 2.75, "along c": 2.93}, "birefringence_at_long_wavelengths": 0.143, "birefringence_at_589_nm": 0.184, "abbe_number": null, "onset_of_direct_absorption_at_1_per_μm_eV": 2.26, "onset_above_band_gap_eV": 0.5, "onset_of_direct_absorption_at_10_per_μm_eV": 2.89, "direct_absorption_at_589_nm_per_μm": 0.18, "efficiency_of_an_ideal_solar_cell_0.5_μm_thick_by_direct_absorption_percent": 13.3}, "ground_state": {"method": "r²SCAN+rVV10", "program": "dft", "energy_above_hull_meV_per_atom": 0, "magnetic_order": "none"}, "notes_on_the_results": {"notes": ["Every transition is moved up by 0.45 eV, which makes the least direct gap 1.76 eV, as in HSE06. That is also its band gap.", "The transition across r²SCAN+rVV10's least direct gap, at Γ, is forbidden or nearly so: its Kane energy 2|p|²/m is under 0.01 eV. The first transition at that point whose mean Kane energy is 1 eV or more lies 1.12 eV higher.", "Direct absorption that is under 1 per μm, but can still matter in a thick piece, begins at the least direct gap of 1.76 eV.", "Some polarisation reaches 1 per μm at 2.22 eV, and at 2.36 eV all of them do, a spread of 0.15 eV. By axis, it is first reached at 2.22 eV across c and 2.36 eV along c.", "Up to 9 eV, the mean ε₂, smoothed by 0.1 eV, has peaks of 2.6 at 3.1 eV and 12 at 4.6 eV.", "Light of 589 nm lies above the direct gap, so the index there is the real part of a complex one, which we haven't tested and which can change fast with the wavelength. The mean index rises by 0.2709 from 656 to 486 nm, for an Abbe number of 6.7, which doesn't count, since the crystal absorbs at or near those wavelengths.", "Sunlight (AM1.5G) offers 20.7 mA/cm² above the band gap of 1.76 eV, of which a film 500 nm thick on a mirror, with no reflection at its front, absorbs 10.0. With only the radiative loss of a perfect absorber with that gap, a film's efficiency would be 13.3%.", "Spin–orbit coupling, which is left out, narrows the least direct gap by 0.10 eV, and may move the onsets by as much.", "The remaining notes are on the crystal's structure and ground state.", "The crystal's relaxation began in space group P4nc with 22 atoms in the primitive cell, and ended within 0.03 Å of the higher symmetry of space group P4/mnc."]}, "run_times": {"this_property": ["HSE06 single point with band energies (22 atoms, 3×3×3 k-mesh, bands at 3 k-points): 59 s on 32 vCPUs (AMD EPYC).", "r²SCAN+rVV10 single point with independent-particle optics (22 atoms, 3×3×3 k-mesh, 310 bands, k·p interpolation between the k-points): 3.6 min on 4 vCPUs (AMD EPYC).", "r²SCAN+rVV10 single point with independent-particle optics (22 atoms, 3×3×3 k-mesh, 1 k-point for the optics, 38 empty bands): 91 s on 4 vCPUs (AMD EPYC).", "Together these used 52 vCPU-minutes."]}}